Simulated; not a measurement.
{"material": "amorphous SiO₂/largely crystalline HfO₂ with an oxide layer of 75% Tb and 25% Ca", "family": "dipole layers between amorphous silica and largely crystalline hafnia", "design": {"dopant": "Tb", "codopant": "Ca", "share": 25}, "added_cations_1e14_per_cm2": {"Ca": 1.81, "Tb": 5.44}, "method": "Learned potentials made this structure. NEP89 quenched the two films, and PET-MAD relaxed them, and then, with every mass set to 25 u, melted the middle of the stack at 5000 K, held it at 3200 K for 4.5 ps, cooled it to 1400 K in 9 ps and then to 100 K, and relaxed it. r²SCAN in our DFT code at 500 eV (PAW, Γ point, dipole correction) then relaxed it for up to 12 steps, towards 0.12 eV/Å. Atoms tagged 0 stayed where the potentials put them, and those tagged 2 moved as one body. The undoped stacks' and crystalline oxides' values were calculated beforehand in our DFT code, with the same PAW files. A threshold shift is the vacuum step of a blank, which is the same stack with a layer of HfO₂, less this stack's. The learned potential is poor for open 4f shells, so it melted Y in place of Tb, and only the DFT relaxation tells the two apart. There Tb is trivalent, with its 4f electrons held in the core, so their levels are left out of the gap.", "check_against_measurements": "This method missed its check: for six elements, differences between mean shifts were 0.32 V off, where 0.25 was allowed and predicting no change gives 0.44. That supports a large change's direction, and not its size. The other quantities are unchecked. No measured shift was compared for Ca. No measured shift was compared for Tb.", "limits": "There is no silicon channel, gate metal or fixed charge, and the layer was put at the interface by hand. The potentials have no explicit long-range electrostatics. PET-MAD's energies favour large dipoles more than r²SCAN's do, so it probably exaggerates differences between layers. The slab's free faces can set its gap. The melt's height is fixed by an assumed volume for each oxide, which the added thickness mostly repeats.", "note": "This is one small glass. Its step scatters from glass to glass by 0.6 to 1.2 V, depending on the layer, so only the mean of many is a prediction. A state's shares are as our DFT code divides it among the atoms, and another division would give other shares.", "caution": "Some of these results are doubtful; see the notes after them.", "zero_of_the_shifts": "The blank only adds HfO₂ to HfO₂, which should shift nothing, yet its vacuum step lies 0.26 ± 0.05 V from that of the stack with no layer, for an unknown cause. So the zero of these shifts is unsure by about that much, and those from the blank were mostly more negative than the measured ones.", "threshold_shift_of_all_cells_V": {"mean": -0.544, "standard_error": 0.074, "cells": 127, "mean_from_the_stack_with_no_layer": -0.282}, "r2SCAN": {"vacuum_step_hafnia_less_silica_eV": -2.073, "slab_gap_eV": 3.671, "highest_filled_state_shares": {"Si": 0.01, "O": 0.93, "Hf": 0.01, "Ca": 0.03, "Tb": 0.02}, "lowest_empty_state_shares": {"Si": 0.0, "O": 0.39, "Hf": 0.61, "Ca": 0.0, "Tb": 0.0}, "threshold_shift_V": 0.156, "largest_force_left_eV_per_angstrom": 0.258, "dopants": {"Ca": {"effective_coordination_number": 4.69, "oxygen_bond_angstrom": 2.276, "share_of_its_oxygens_on_Si": 0.44, "share_of_its_oxygens_on_Hf": 0.56}, "Tb": {"effective_coordination_number": 5.49, "oxygen_bond_angstrom": 2.263, "share_of_its_oxygens_on_Si": 0.52, "share_of_its_oxygens_on_Hf": 0.59}}, "Si_O_Si_bridges": 40, "oxygens_on_one_Si": 16, "O_O_bonds": 0}, "structure_from_the_learned_potentials": {"cell_angstrom": [10.5, 10.5, 29.0], "elements": "Si Si O O Si O Si O O O O O Si O O O Si O O O O Si O O Si O O O O O Si O O O O O O Si O O Si O O O Si O O O O O O Si O Si O O O Si O Si Si O Si Si Si Si Si O Si O Si O O O O Hf O Hf O O Hf O O Hf Hf Hf O Hf Hf O Hf O O O O O O O O Hf Hf O O O Hf Hf O Hf O O O O O Hf O O Hf Hf O O O Hf O O O O O Hf O O O Hf Hf O O O O Hf Hf Hf O O O O O O Ca Tb Tb Tb O O Tb Tb O O O O O Ca O O Tb", "tags": "1110110010101001010011110011100110001110111001110010000001111010000001102221222211111211211112222121222122122211211222111121112111222122112121211111111111111111111", "positions_angstrom": [[0.855, 7.606, 14.783], [8.082, 3.893, 12.561], [9.665, 8.182, 9.658], [8.092, 8.083, 7.744], [0.049, 1.989, 8.725], [7.187, 7.626, 16.037], [3.524, 4.917, 7.77], [3.116, 3.634, 6.825], [1.446, 9.52, 9.975], [4.098, 6.416, 5.278], [4.342, 3.13, 11.407], [0.769, 2.7, 5.849], [10.328, 9.682, 9.763], [2.774, 8.664, 6.248], [2.64, 6.227, 7.411], [7.749, 1.607, 9.645], [5.498, 5.743, 5.91], [10.215, 2.34, 10.266], [1.29, 6.825, 5.322], [4.812, 10.078, 5.842], [3.623, 5.537, 11.942], [4.256, 4.624, 10.697], [9.049, 4.415, 13.732], [3.201, 0.884, 10.531], [6.309, 0.128, 6.036], [5.06, 5.32, 7.417], [9.529, 10.045, 15.725], [1.921, 6.835, 13.77], [3.357, 4.622, 9.359], [6.863, 2.955, 7.479], [2.055, 2.389, 6.805], [5.189, 2.044, 9.234], [1.021, 4.712, 12.266], [10.346, 6.828, 7.663], [1.585, 2.335, 8.363], [8.13, 5.674, 8.757], [9.398, 10.451, 10.944], [8.914, 1.518, 10.778], [5.708, 0.685, 11.422], [6.619, 6.899, 5.854], [0.412, 0.018, 14.989], [10.236, 0.36, 8.56], [7.067, 7.258, 10.733], [3.594, 10.123, 8.277], [2.75, 7.057, 6.017], [8.113, 4.783, 11.22], [5.732, 5.086, 10.245], [8.67, 3.738, 16.375], [6.418, 1.572, 5.277], [9.166, 7.465, 5.422], [8.44, 2.283, 12.146], [3.431, 10.082, 6.671], [10.021, 4.987, 5.912], [7.791, 7.989, 6.137], [2.642, 0.963, 6.307], [6.151, 4.342, 5.303], [6.517, 0.387, 7.621], [2.24, 5.479, 12.893], [4.065, 8.899, 10.613], [3.058, 9.891, 9.846], [4.613, 1.637, 10.706], [9.66, 3.036, 7.832], [7.229, 5.742, 10.239], [9.029, 7.041, 8.584], [10.364, 6.546, 6.052], [6.956, 3.012, 5.846], [6.589, 1.735, 8.507], [8.534, 3.008, 5.45], [9.867, 3.431, 6.257], [9.87, 7.021, 14.762], [8.061, 2.284, 16.634], [7.341, 9.453, 5.584], [5.964, 7.306, 23.717], [8.356, 9.055, 21.71], [3.156, 0.306, 23.664], [5.318, 3.839, 18.091], [5.635, 2.056, 21.906], [9.773, 0.302, 22.195], [5.964, 0.306, 23.717], [3.107, 9.057, 21.708], [0.305, 7.154, 18.261], [4.485, 1.715, 14.025], [4.197, 5.66, 18.116], [2.953, 1.838, 19.548], [10.494, 3.834, 17.825], [7.108, 9.055, 23.294], [1.908, 7.56, 19.393], [8.077, 2.126, 19.67], [4.522, 7.306, 22.19], [6.706, 5.366, 17.634], [3.329, 9.012, 19.643], [1.303, 2.471, 18.623], [7.087, 7.421, 19.252], [5.635, 5.555, 21.905], [3.106, 2.057, 21.708], [0.714, 0.303, 23.72], [3.106, 5.559, 21.708], [2.033, 10.499, 19.218], [8.404, 3.807, 23.669], [8.004, 5.617, 19.453], [1.86, 5.553, 23.295], [5.964, 3.807, 23.719], [0.385, 9.054, 21.907], [4.372, 0.288, 20.09], [7.109, 5.555, 23.295], [1.859, 2.054, 23.295], [9.381, 5.738, 17.814], [7.109, 2.055, 23.296], [0.714, 3.804, 23.723], [3.155, 3.806, 23.663], [4.29, 7.24, 20.176], [7.501, 9.754, 17.745], [8.356, 2.057, 21.711], [5.659, 7.192, 17.314], [6.796, 2.225, 17.718], [3.156, 7.306, 23.666], [9.772, 7.304, 22.195], [4.523, 3.807, 22.191], [4.692, 8.93, 18.164], [6.844, 3.84, 19.714], [3.93, 3.78, 19.867], [2.994, 5.735, 19.67], [0.384, 5.554, 21.908], [4.554, 3.863, 16.23], [7.764, 1.378, 15.388], [9.55, 7.161, 20.049], [0.384, 2.054, 21.91], [5.736, 0.23, 18.195], [6.88, 9.524, 13.632], [9.528, 0.394, 20.049], [0.716, 7.304, 23.72], [1.861, 9.052, 23.294], [9.772, 3.803, 22.196], [9.223, 1.934, 17.82], [8.405, 7.306, 23.67], [8.405, 0.304, 23.668], [0.865, 4.081, 16.088], [8.308, 9.102, 19.507], [4.524, 0.307, 22.192], [7.485, 9.634, 15.561], [5.634, 9.057, 21.904], [4.462, 6.861, 15.86], [8.356, 5.558, 21.71], [4.271, 1.825, 18.026], [9.457, 3.83, 19.862], [1.033, 9.147, 14.329], [3.66, 0.861, 15.778], [5.998, 8.96, 11.581], [8.399, 5.783, 15.586], [4.67, 3.708, 13.995], [6.639, 3.763, 13.237], [2.662, 4.489, 14.164], [2.834, 5.482, 16.226], [0.27, 0.362, 18.022], [1.462, 0.418, 16.201], [1.43, 5.247, 18.455], [0.334, 1.284, 14.014], [6.987, 0.422, 19.826], [5.66, 10.413, 16.184], [6.591, 1.275, 13.423], [9.912, 8.887, 18.225], [1.328, 7.293, 16.381], [0.488, 3.413, 13.991]]}, "structure_after_r2SCAN": {"cell_angstrom": [10.5, 10.5, 29.0], "elements": "Si Si O O Si O Si O O O O O Si O O O Si O O O O Si O O Si O O O O O Si O O O O O O Si O O Si O O O Si O O O O O O Si O Si O O O Si O Si Si O Si Si Si Si Si O Si O Si O O O O Hf O Hf O O Hf O O Hf Hf Hf O Hf Hf O Hf O O O O O O O O Hf Hf O O O Hf Hf O Hf O O O O O Hf O O Hf Hf O O O Hf O O O O O Hf O O O Hf Hf O O O O Hf Hf Hf O O O O O O Ca Tb Tb Tb O O Tb Tb O O O O O Ca O O Tb", "tags": "1110110010101001010011110011100110001110111001110010000001111010000001102221222211111211211112222121222122122211211222111121112111222122112121211111111111111111111", "positions_angstrom": [[0.788, 7.042, 14.663], [8.278, 3.808, 12.515], [9.65, 8.151, 9.664], [8.092, 8.083, 7.744], [0.048, 1.978, 8.709], [7.078, 7.015, 15.718], [3.524, 4.917, 7.77], [3.116, 3.634, 6.825], [1.393, 9.515, 9.918], [4.098, 6.416, 5.278], [4.48, 2.97, 11.398], [0.769, 2.7, 5.849], [10.286, 9.659, 9.72], [2.774, 8.664, 6.248], [2.64, 6.227, 7.411], [7.743, 1.642, 9.621], [5.498, 5.743, 5.91], [10.215, 2.276, 10.269], [1.29, 6.825, 5.322], [4.812, 10.078, 5.842], [3.732, 5.31, 11.925], [4.35, 4.442, 10.647], [9.477, 4.08, 13.53], [3.203, 0.781, 10.568], [6.309, 0.128, 6.036], [5.06, 5.32, 7.417], [9.637, 9.498, 15.465], [1.831, 6.11, 13.777], [3.408, 4.554, 9.348], [6.863, 2.955, 7.479], [2.055, 2.389, 6.805], [5.159, 1.986, 9.195], [1.218, 4.195, 11.877], [10.346, 6.828, 7.663], [1.585, 2.335, 8.363], [8.13, 5.674, 8.757], [9.336, 10.396, 10.89], [8.896, 1.454, 10.719], [5.753, 0.448, 11.233], [6.619, 6.899, 5.854], [0.488, -0.551, 14.626], [10.199, 0.356, 8.527], [7.072, 7.097, 10.712], [3.594, 10.123, 8.277], [2.75, 7.057, 6.017], [8.224, 4.672, 11.17], [5.834, 4.872, 10.208], [8.64, 3.058, 16.078], [6.418, 1.572, 5.277], [9.166, 7.465, 5.422], [8.386, 2.177, 12.102], [3.431, 10.082, 6.671], [10.021, 4.987, 5.912], [7.791, 7.989, 6.137], [2.642, 0.963, 6.307], [6.151, 4.342, 5.303], [6.517, 0.387, 7.621], [2.3, 4.957, 12.708], [3.912, 8.73, 10.532], [3.003, 9.825, 9.808], [4.651, 1.482, 10.66], [9.66, 3.036, 7.832], [7.287, 5.605, 10.209], [9.029, 7.041, 8.584], [10.364, 6.546, 6.052], [6.956, 3.012, 5.846], [6.589, 1.735, 8.507], [8.534, 3.008, 5.45], [9.867, 3.431, 6.257], [9.755, 6.62, 14.7], [8.027, 1.623, 16.383], [7.341, 9.453, 5.584], [5.874, 6.552, 23.397], [8.267, 8.301, 21.389], [3.067, -0.449, 23.344], [5.222, 3.115, 17.841], [5.546, 1.302, 21.586], [9.684, -0.452, 21.875], [5.874, -0.448, 23.397], [3.017, 8.302, 21.387], [0.219, 6.436, 18.031], [4.834, 1.574, 13.773], [4.116, 4.984, 17.802], [2.864, 1.06, 19.238], [10.448, 3.11, 17.497], [7.018, 8.301, 22.974], [1.812, 6.8, 19.183], [8.008, 1.376, 19.359], [4.432, 6.552, 21.87], [6.635, 4.617, 17.277], [3.267, 8.246, 19.302], [1.246, 1.74, 18.323], [7.037, 6.689, 18.858], [5.546, 4.801, 21.585], [3.016, 1.302, 21.388], [0.625, -0.452, 23.4], [3.016, 4.805, 21.388], [1.983, 9.733, 18.817], [8.315, 3.052, 23.349], [7.936, 4.876, 19.138], [1.77, 4.798, 22.975], [5.874, 3.052, 23.398], [0.295, 8.3, 21.587], [4.284, -0.505, 19.777], [7.019, 4.801, 22.975], [1.77, 1.299, 22.975], [9.331, 5.01, 17.527], [7.019, 1.3, 22.975], [0.624, 3.049, 23.403], [3.065, 3.051, 23.343], [4.226, 6.492, 19.86], [7.476, 9.11, 17.419], [8.266, 1.302, 21.39], [5.6, 6.399, 16.929], [6.739, 1.554, 17.417], [3.066, 6.552, 23.346], [9.682, 6.549, 21.875], [4.433, 3.052, 21.871], [4.624, 8.14, 17.786], [6.774, 3.127, 19.427], [3.852, 3.048, 19.562], [2.92, 5.001, 19.359], [0.294, 4.799, 21.588], [4.3, 3.052, 16.07], [7.801, 0.693, 15.147], [9.46, 6.414, 19.756], [0.294, 1.3, 21.59], [5.642, -0.534, 17.846], [6.853, 9.094, 13.402], [9.45, -0.342, 19.724], [0.626, 6.549, 23.4], [1.771, 8.298, 22.974], [9.682, 3.049, 21.876], [9.179, 1.236, 17.539], [8.316, 6.552, 23.35], [8.316, -0.45, 23.348], [0.854, 3.277, 15.756], [8.23, 8.402, 19.182], [4.434, -0.447, 21.872], [7.505, 9.021, 15.285], [5.545, 8.302, 21.584], [4.59, 5.75, 15.382], [8.266, 4.803, 21.39], [4.246, 1.092, 17.794], [9.39, 3.094, 19.555], [1.098, 8.52, 14.085], [3.775, 0.733, 15.436], [5.867, 8.695, 11.441], [8.322, 5.138, 15.273], [4.902, 3.633, 13.946], [7.003, 4.036, 13.484], [2.702, 3.807, 13.86], [2.648, 4.766, 15.961], [0.228, -0.374, 17.571], [1.538, -0.028, 15.788], [1.378, 4.527, 18.096], [0.346, 0.59, 13.512], [6.891, -0.309, 19.511], [5.615, 9.812, 15.86], [6.756, 0.86, 13.211], [9.828, 8.16, 17.927], [1.319, 6.713, 16.229], [0.678, 2.727, 13.544]]}, "notes_on_the_results": {"known_limit": "Where our DFT code holds a lanthanide's 4f shell in the core, it uses pslibrary's PAW files with an added f projector. That projector was set by agreement with VASP, so a repeat in VASP isn't wholly independent. "}, "run_times": ["melt and quench of 2 cells with the learned potential PET-MAD, 64 runs (163 atoms): 2,043 to 5,479 s each on 4 vCPUs (AMD EPYC, Intel Xeon).", "r²SCAN relaxation in our DFT code, 127 runs (163 atoms): 131 to 1,026 s each on 16 vCPUs (AMD EPYC, Intel Xeon).", "HSE06 single point in our DFT code, 4 runs (163 atoms): 568 to 912 s each on 16 vCPUs (AMD EPYC, Intel Xeon)."]}